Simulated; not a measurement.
{"subject": "A step of wet etching: the Si–Ge bond of SiH₂(OH)–GeH₃, attacked in water by HO₂⁻, as an oxidant, with 3 further water molecules", "context": "The cluster is a free molecule that stands for one site of SiGe, with no lattice to hold it. The etchant is met in the SC-1 clean. Clusters and etchants are crossed systematically, so this needn't be a workable etch, and one step's rate isn't a film's etch rate.", "cluster_smiles": "O[SiH2:1][GeH3:2]", "etchant_smiles": "[O-:3][OH:4]", "numbered_atoms": "1 is the centre, 2 leaves it, and 3 or an atom like it attacks, and parts from 4. Protons on N, O, S and halogens are free to move, so the names are of the starting forms.", "total_charge": -1, "method": {"search": "A learned potential (OrbMol-v2), with a correction for the solvent that we fitted to DFT, searched at random for the complexes, intermediates and saddles, with protons passing directly or by way of the other molecules. It kept only paths on which the named etchant breaks the named bond, though a water may bind the centre too, and which leave the cluster's other bonds whole. So an attack by another of the molecules, on another bond or on a capping group may be faster. Most of that search ran on a quicker network that we taught to copy the potential, which then refined the lowest. All structures are closed shells, so no path by way of radicals, or of the solid's own electrons and holes, was searched.", "structures_and_vibrations": "B3LYP-D4 in PySCF, in a C-PCM continuum of water with SMD's radii (but at least 2 Å for metals), then converged the lowest candidates, followed each saddle downhill to both its ends by relaxations in short steps, and gave the vibrations, by differences of its forces. Its basis is def2-SVP on H to F, and def2-TZVP on heavier atoms without the main groups' f functions, with diffuse functions on N, chalcogens and halogens. Every structure, vibration and energy here is from DFT or beyond. ", "energies": "Final energies are single points by PySCF, in the def2-TZVPD basis with density fitting, in SMD's continuum of water at 25 °C, with SMD18's radii for Br and I and at least 2 Å for each metal. Elements past Kr have def2's scalar-relativistic core potentials, and there is no other relativity, no spin–orbit coupling and no counterpoise correction. The second continuum is C-PCM, with 1.2 times the van der Waals radii (1.32 Å for H, and at least 2.4 Å for metals) and no surface tensions. The values in a vacuum are on the same structures. There most ions with two or more negative charges don't bind their last electrons, which only the basis holds in. CCSD(T) is a composite estimate of its basis limit in a vacuum, with ωB97M-V's solvation energy added: Hartree–Fock in quadruple zeta, MP2's correlation extrapolated from triple and quadruple zeta (both by PySCF), and Psi4's DLPNO-CCSD(T) less its local MP2 in triple zeta, with its normal cut-offs, but for a tight one on pairs and looser ones on triples. The bases are jun-cc-pV(n+d)Z for H, B to F and Al to Cl, cc-pwCVnZ for the d block, and aug-cc-pwCVnZ less its highest diffuse shell for the heavier p block, with core potentials from Cu on. The d block's outer cores and the heavier p block's d shells are correlated, and other cores are frozen. On 14 small reactions of ours, the local approximation was 0.014 eV (0.6% of their mean size) from canonical CCSD(T) on average, and at most 0.04 eV (3%), and bound every complex a little too weakly.", "charges_and_bond_orders": "Charges, Wiberg's bond orders (both in intrinsic atomic orbitals) and frontier levels are ωB97M-V's in SMD. Atoms are numbered by their lines in that point's own structure, and angles are in degrees.", "free_energies": "A free energy adds to each method's energy the zero-point and thermal terms of a rigid rotor and harmonic oscillator, with Grimme's free-rotor entropy for soft modes, at 1 mol/L. Each state is the lowest arrangement that was found for it, with no symmetry number or entropy of conformers, so values are for one bond. Changes of conformer and of hydrogen bonds, the moves of protons away from an intermediate's centre or within the reactants' and products' complexes, and a metal's uptake of water are all taken to be fast.", "barriers_and_rates": "The barrier is the largest rise in free energy along the path, from the separate reactants, their complex, or any intermediate that is reached before that rise's top. B3LYP-D4, with estimated thermal terms, judges which minima off the path are so reached. But where such a minimum seemed deep enough to raise the barrier, and its way in lay within about 30 kJ/mol of that top, ωB97M-V at 25 °C settles it for all methods. Every method's barrier is along the path that is lowest by ωB97M-V, which needn't be its own lowest. Rates are Eyring's, with no tunnelling or recrossing. The continuum is that of pure water at 25 °C at every temperature, which is a rough stand-in for a hot or concentrated bath, and its own entropy is counted in the energy. Bringing molecules together costs a gas's entropy here, so a barrier from the separate reactants probably grows too fast with temperature, by roughly 15 kJ/mol in 100 K, and these rates give no reliable activation energy."}, "known_errors": "These calculations missed their check against measurements, in every method. On 31 measured rates of molecules in water, ωB97M-V's barriers are 13 kJ/mol (17%) off on average, which is over a hundredfold in rate. It orders 49 of 53 clearly different pairs of molecules' rates rightly, but its differences are about as far off as the measured ones are large. Against 19 etch rates of Si, Ge and their compounds, each taken as one site's barrier, it's 27 kJ/mol (30%) off, and orders only 16 of 21 clear pairs rightly, so it doesn't predict selectivities. Its 22 activation energies are 30 kJ/mol (51%) too low on average. No molecule tested an oxidation, fluoride's attack on Si, or any bond of Si or Ge but Si–O, and nothing tested HfO₂, ZrO₂, a low-k film or any III–V compound but AlN. For bonds of Ge, ωB97M-V rightly makes SiGe slower than Si in TMAH, but with a barrier 40 kJ/mol (46%) too high. That of Ge in H₂O₂ is 57 (83%) too high, which wrongly makes it slower than Si there, though it really etches far faster. In our oxidations by peroxides, ωB97M-V is on average 14 kJ/mol (about 12% of the barrier) above CCSD(T) at 100 highest saddles whose O–O is over 1.7 Å, by up to 49, but on average level with it at 292 shorter ones. So a barrier with a long O–O is probably too high, and its choice between two mechanisms with unlike O–O lengths is unreliable. The products' complex is the lowest oxidised form that was found, which may lie further steps beyond the last saddle. In our own tests, three new searches in place of the one, with an earlier and less thorough way of following them up, moved 102 barriers by 4 kJ/mol (6%) on average, 13 of them by over 10, and by at most 26. Converging and vibrating the structures again in a triple-zeta basis on every atom moved 21 smaller cases' barriers by 1.2 kJ/mol (1.4%) on average, and by at most 4. The forces leave out the grid's response. Adding it, on a finer grid, moved 34 structures' free energies by 0.3 kJ/mol on average (0.4% of a typical barrier), and by at most 3.", "separate_reactants": {"about": "The zero of every level is the cluster alone at 1 mol/L, and the etchant together with its waters at 1 mol/L, each in the continuum. The etchant's waters are arranged as in a further search, for forms with fewer hydrogen bonds, whose softer vibrations lower the free energy. ", "cluster": {"centre": "Si2", "centre's_charge": 0.92, "centre's_neighbours": [{"atoms": "Si2–Ge3", "group": "GeH₃, which leaves", "length_ang": 2.392, "bond_order": 0.96, "charge": 0.18}, {"atoms": "Si2–O1", "group": "OH", "length_ang": 1.669, "bond_order": 0.75, "charge": -0.91, "hydrogen_bonds_accepted": 0, "angle_from_the_leaving_atom": 112}, {"atoms": "Si2–H5", "group": "H", "length_ang": 1.482, "bond_order": 0.93, "charge": -0.16, "angle_from_the_leaving_atom": 111}, {"atoms": "Si2–H6", "group": "H", "length_ang": 1.488, "bond_order": 0.9, "charge": -0.18, "angle_from_the_leaving_atom": 110}], "highest_filled_eV": -9.682, "lowest_empty_eV": 0.951}, "etchant_with_its_waters": {"molecules": "HO₂⁻ + 3 H₂O", "highest_filled_eV": -8.871, "imaginary_modes_counted_as_real_per_cm": ["54i"]}}, "mechanism": "oxidation in several steps", "lowest_path_found": [{"point": "the reactants' complex", "molecules": "GeSiH₅O⁻ + H₂O₂ + 3 H₂O", "free_energy_at_25_C_kJ_per_mol": {"ωB97M-V": 0.8, "PBE0-D3(BJ)": -4.2, "r²SCAN-D4": -6.1, "LC-ωPBE-D3(BJ)": 2.7, "CCSD(T)": 0.0, "ωB97M-V in C-PCM": -3.9}, "energy_without_thermal_terms_by_ωB97M-V_kJ_per_mol": -67.9, "centre": "Si2", "centre's_charge": 0.91, "centre's_neighbours": [{"atoms": "Si2–Ge3", "group": "GeH₃, which leaves", "length_ang": 2.404, "bond_order": 0.92, "charge": 0.13}, {"atoms": "Si2–O1", "group": "O", "length_ang": 1.617, "bond_order": 0.89, "charge": -1.02, "hydrogen_bonds_accepted": 3, "angle_from_the_leaving_atom": 112}, {"atoms": "Si2–H10", "group": "H", "length_ang": 1.497, "bond_order": 0.88, "charge": -0.2, "angle_from_the_leaving_atom": 106}, {"atoms": "Si2–H11", "group": "H", "length_ang": 1.496, "bond_order": 0.88, "charge": -0.2, "angle_from_the_leaving_atom": 107}]}, {"point": "saddle 1", "what": "Between the two ends of its descents, Si2–O4 forms.", "unstable_mode_per_cm": "49i", "that_mode_mostly_changes": ["Si2–O4"], "free_energy_at_25_C_kJ_per_mol": {"ωB97M-V": 34.2, "PBE0-D3(BJ)": 36.8, "r²SCAN-D4": 31.3, "LC-ωPBE-D3(BJ)": 41.5, "CCSD(T)": 38.7, "ωB97M-V in C-PCM": 27.2}, "energy_without_thermal_terms_by_ωB97M-V_kJ_per_mol": -41.0, "centre": "Si2", "centre's_charge": 0.92, "centre's_neighbours": [{"atoms": "Si2–Ge3", "group": "GeH₃, which leaves", "length_ang": 2.388, "bond_order": 0.94, "charge": 0.16}, {"atoms": "Si2–O1", "group": "OH", "length_ang": 1.67, "bond_order": 0.75, "charge": -0.93, "hydrogen_bonds_accepted": 0, "angle_from_the_leaving_atom": 115}, {"atoms": "Si2–O4", "group": "O(O)", "length_ang": 2.52, "bond_order": 0.12, "charge": -0.54, "hydrogen_bonds_accepted": 2, "angle_from_the_leaving_atom": 76}, {"atoms": "Si2–H10", "group": "H", "length_ang": 1.501, "bond_order": 0.87, "charge": -0.21, "angle_from_the_leaving_atom": 107}, {"atoms": "Si2–H11", "group": "H", "length_ang": 1.485, "bond_order": 0.89, "charge": -0.19, "angle_from_the_leaving_atom": 113}]}, {"point": "intermediate 1", "what": "an adduct", "molecules": "GeSiH₇O₃⁻ + 3 H₂O", "free_energy_at_25_C_kJ_per_mol": {"ωB97M-V": 6.6, "PBE0-D3(BJ)": 11.5, "r²SCAN-D4": 7.6, "LC-ωPBE-D3(BJ)": 13.6, "CCSD(T)": 11.0, "ωB97M-V in C-PCM": 1.5}, "energy_without_thermal_terms_by_ωB97M-V_kJ_per_mol": -68.0, "centre": "Si2", "centre's_charge": 0.93, "centre's_neighbours": [{"atoms": "Si2–Ge3", "group": "GeH₃, which leaves", "length_ang": 2.417, "bond_order": 0.9, "charge": 0.1}, {"atoms": "Si2–O1", "group": "OH", "length_ang": 1.8, "bond_order": 0.52, "charge": -0.92, "hydrogen_bonds_accepted": 1, "angle_from_the_leaving_atom": 93}, {"atoms": "Si2–O5", "group": "O(O)", "length_ang": 1.888, "bond_order": 0.44, "charge": -0.55, "hydrogen_bonds_accepted": 1, "angle_from_the_leaving_atom": 93}, {"atoms": "Si2–H10", "group": "H", "length_ang": 1.493, "bond_order": 0.89, "charge": -0.2, "angle_from_the_leaving_atom": 115}, {"atoms": "Si2–H11", "group": "H", "length_ang": 1.493, "bond_order": 0.86, "charge": -0.2, "angle_from_the_leaving_atom": 122}]}, {"point": "saddle 2", "what": "Between the two ends of its descents, Ge3–O4 forms, Si2–Ge3 breaks, O4–O5 breaks and H9 moves from O1 to O5.", "unstable_mode_per_cm": "389i", "that_mode_mostly_changes": ["O4–O5", "Ge3–O4"], "free_energy_at_25_C_kJ_per_mol": {"ωB97M-V": 29.0, "PBE0-D3(BJ)": 20.1, "r²SCAN-D4": -6.8, "LC-ωPBE-D3(BJ)": 55.3, "CCSD(T)": 20.2, "ωB97M-V in C-PCM": 16.5}, "energy_without_thermal_terms_by_ωB97M-V_kJ_per_mol": -42.4, "centre": "Si2", "centre's_charge": 1.1, "centre's_neighbours": [{"atoms": "Si2–Ge3", "group": "GeH₃, which leaves", "length_ang": 2.574, "bond_order": 0.61, "charge": 0.06}, {"atoms": "Si2–O1", "group": "OH", "length_ang": 1.73, "bond_order": 0.6, "charge": -0.92, "hydrogen_bonds_accepted": 1, "angle_from_the_leaving_atom": 161}, {"atoms": "Si2–O4", "group": "O(O)", "length_ang": 1.726, "bond_order": 0.62, "charge": -0.6, "hydrogen_bonds_accepted": 0, "angle_from_the_leaving_atom": 71}, {"atoms": "Si2–H10", "group": "H", "length_ang": 1.491, "bond_order": 0.86, "charge": -0.22, "angle_from_the_leaving_atom": 96}, {"atoms": "Si2–H11", "group": "H", "length_ang": 1.502, "bond_order": 0.82, "charge": -0.24, "angle_from_the_leaving_atom": 86}], "other_changing_bonds": [{"atoms": "Ge3–O4", "length_ang": 2.598, "bond_order": 0.15}, {"atoms": "O4–O5", "length_ang": 1.614, "bond_order": 0.83}], "other_imaginary_modes_counted_as_real_per_cm": ["18i"]}, {"point": "the products' complex", "molecules": "GeSiH₅O₂⁻ + 4 H₂O", "free_energy_at_25_C_kJ_per_mol": {"ωB97M-V": -444.8, "PBE0-D3(BJ)": -427.3, "r²SCAN-D4": -440.4, "LC-ωPBE-D3(BJ)": -434.4, "CCSD(T)": -449.4, "ωB97M-V in C-PCM": -446.8}, "energy_without_thermal_terms_by_ωB97M-V_kJ_per_mol": -524.6, "centre": "Si2", "centre's_charge": 1.33, "centre's_neighbours": [{"atoms": "Si2–Ge3", "group": "GeH₃(O), which leaves", "length_ang": 3.164, "bond_order": 0, "charge": 0.81}, {"atoms": "Si2–O1", "group": "O", "length_ang": 1.598, "bond_order": 0.97, "charge": -1.08, "hydrogen_bonds_accepted": 2}, {"atoms": "Si2–O4", "group": "O(Ge)", "length_ang": 1.67, "bond_order": 0.69, "charge": -0.98, "hydrogen_bonds_accepted": 1}, {"atoms": "Si2–H10", "group": "H", "length_ang": 1.493, "bond_order": 0.84, "charge": -0.24}, {"atoms": "Si2–H11", "group": "H", "length_ang": 1.497, "bond_order": 0.84, "charge": -0.24}]}], "barrier": {"at_25_C_kJ_per_mol": {"ωB97M-V": 34.2, "PBE0-D3(BJ)": 40.9, "r²SCAN-D4": 37.4, "LC-ωPBE-D3(BJ)": 55.3, "CCSD(T)": 38.7, "ωB97M-V in C-PCM": 31.1}, "range_over_the_methods_kJ_per_mol": 24.2, "that_range_as_percent_of_ωB97M-V's_barrier": 71, "by_ωB97M-V_it_runs": "from the separate reactants to saddle 1", "its_parts_by_ωB97M-V_kJ_per_mol": {"energy_in_a_vacuum": -111.1, "the_continuum": 70.0, "zero_point_energy": 15.6, "thermal_enthalpy": -5.8, "minus_T_times_entropy": 65.5}, "the_same_rise_by_the_structures'_B3LYP-D4_kJ_per_mol": 43.1}, "rates": [{"celsius": 25, "barrier_by_ωB97M-V_kJ_per_mol": 34.2, "log10_of_the_rate_per_second_with_1_mol_per_L_of_etchant": {"ωB97M-V": 6.8, "PBE0-D3(BJ)": 5.6, "r²SCAN-D4": 6.2, "LC-ωPBE-D3(BJ)": 3.1, "CCSD(T)": 6.0, "ωB97M-V in C-PCM": 7.3}, "log10_of_the_dilute_rate_constant_from_the_separate_reactants_by_ωB97M-V_L_per_mol_s": 6.8}, {"celsius": 80, "barrier_by_ωB97M-V_kJ_per_mol": 45.7, "log10_of_the_rate_per_second_with_1_mol_per_L_of_etchant": {"ωB97M-V": 6.1, "PBE0-D3(BJ)": 5.7, "r²SCAN-D4": 6.5, "LC-ωPBE-D3(BJ)": 3.0, "CCSD(T)": 5.4, "ωB97M-V in C-PCM": 7.1}}], "net_reaction": {"about": "That bond's reaction with the neutral reagent, between separate molecules in the continuum with no explicit water, each at 1 mol/L but for water, which is pure. The path's own products may differ from these, as by taking up water. Against eight measured equilibria, ωB97M-V's net reactions are 28 kJ/mol (109%) too favourable for the four in which HF replaces a borate's OH, and 6 (47%) off on average for the rest.", "smiles": "OO + O[SiH2][GeH3] >> O + O[SiH2][O][GeH3]", "free_energy_at_25_C_kJ_per_mol": {"ωB97M-V": -461.5, "PBE0-D3(BJ)": -439.8, "r²SCAN-D4": -451.2, "LC-ωPBE-D3(BJ)": -454.2, "CCSD(T)": -468.3, "ωB97M-V in C-PCM": -458.6}, "energy_without_thermal_terms_by_ωB97M-V_kJ_per_mol": -477.4}, "starts_in_the_search": 9017, "series": ["Si–GeH₃, with H or OH on the centre, in which what changes is the number of OH groups on the centre", "MH₂(OH)–M′H₃, in which what changes is the elements M and M′", "SiH₂(OH)–GeH₃ with each etchant"], "structures_ang": {"the separate cluster": ["O 0.333 -1.542 1.382", "Si -0.451 -0.952 0.032", "Ge 0.114 1.328 -0.421", "H 1.301 -1.498 1.406", "H -1.893 -1.094 0.346", "H -0.136 -1.789 -1.157", "H 1.632 1.480 -0.653", "H -0.284 2.247 0.753", "H -0.616 1.819 -1.689"], "the reactants' complex": ["O -1.041 -0.432 -0.581", "Si 0.141 -1.139 -1.428", "Ge 2.271 -1.004 -0.323", "O -0.078 2.571 -1.075", "O -1.427 2.105 -0.844", "O -3.390 -1.629 -0.236", "O 0.937 2.265 1.424", "O -0.555 0.059 1.965", "H 0.328 2.521 -0.165", "H -0.122 -2.594 -1.659", "H 0.317 -0.537 -2.787", "H 3.363 -1.810 -1.073", "H 2.806 0.443 -0.201", "H 2.220 -1.573 1.116", "H -1.300 1.095 -0.775", "H -2.502 -1.186 -0.364", "H -3.488 -1.707 0.724", "H 1.844 1.951 1.284", "H 0.431 1.451 1.689", "H -0.749 -0.184 1.008", "H -0.006 -0.666 2.301"], "saddle 1": ["O 2.384 1.058 1.096", "Si 1.048 0.497 1.926", "Ge 0.668 -1.856 1.777", "O 0.340 0.151 -0.467", "O 1.537 -0.033 -1.284", "O -2.983 1.044 -1.856", "O -0.641 2.470 -1.183", "O -1.585 -1.356 -1.381", "H 2.351 0.818 0.145", "H 1.485 0.776 3.335", "H -0.200 1.290 1.782", "H 1.464 -2.467 0.599", "H 1.090 -2.649 3.044", "H -0.824 -2.186 1.536", "H 1.739 -0.979 -1.166", "H -2.609 0.148 -1.701", "H -2.223 1.636 -1.659", "H -0.162 2.758 -1.973", "H -0.207 1.595 -0.915", "H -1.864 -1.902 -0.631", "H -0.808 -0.813 -1.023"], "intermediate 1": ["O -2.059 -0.787 0.967", "Si -1.115 0.707 0.627", "Ge 0.939 -0.228 1.492", "O 0.368 3.074 0.943", "O -0.247 2.233 -0.069", "O 0.654 -1.364 -2.515", "O -1.169 -2.650 -0.766", "O 1.606 1.204 -1.767", "H -2.074 -1.061 1.897", "H -1.865 1.563 1.593", "H -1.488 0.573 -0.812", "H 0.793 -0.693 2.968", "H 2.178 0.711 1.476", "H 1.378 -1.496 0.716", "H 0.963 1.638 -1.147", "H 0.027 -1.735 -1.856", "H 0.929 -0.486 -2.173", "H -1.928 -2.931 -1.298", "H -1.544 -2.010 -0.100", "H 1.253 2.681 1.057", "H 2.401 1.059 -1.232"], "saddle 2": ["O 2.013 0.480 -0.672", "Si 1.463 -0.802 0.351", "Ge -0.089 -2.291 1.764", "O 0.553 0.202 1.420", "O 0.842 1.785 1.299", "O -1.638 2.354 0.245", "O -1.934 0.125 -1.316", "O 0.339 0.552 -2.806", "H 1.884 1.333 -0.208", "H 2.733 -1.312 0.944", "H 1.063 -1.672 -0.805", "H 0.320 -3.787 1.508", "H -0.206 -2.213 3.321", "H -1.580 -2.257 1.288", "H -0.045 2.052 0.946", "H -1.805 1.533 -0.284", "H -2.319 2.350 0.934", "H -1.133 0.222 -1.890", "H -1.788 -0.687 -0.806", "H 1.008 0.579 -2.070", "H 0.320 1.452 -3.164"], "the products' complex": ["O 1.568 0.245 -1.082", "Si 1.769 -1.057 -0.178", "Ge -0.935 -2.408 0.757", "O 0.515 -1.313 0.895", "O 1.318 2.536 0.178", "O -2.400 1.056 0.023", "O -0.320 1.150 1.957", "O -0.792 0.539 -2.197", "H 1.436 1.675 -0.340", "H 2.986 -0.961 0.681", "H 1.871 -2.305 -0.997", "H -0.448 -3.831 1.073", "H -1.919 -1.879 1.807", "H -1.472 -2.292 -0.678", "H 0.784 3.106 -0.395", "H -1.853 0.885 -0.778", "H -1.742 1.115 0.749", "H -0.015 0.254 1.689", "H 0.245 1.751 1.417", "H 0.131 0.427 -1.798", "H -0.725 1.307 -2.783"]}, "run_times": ["search by a learned potential (OrbMol-v2) plus a model of solvation, 2 runs (12 to 21 atoms): 329 to 911 s each on 16 vCPUs (AMD EPYC).", "convergence of saddles, with the descents to their ends, by B3LYP-D4 in C-PCM water, in PySCF, 2 runs (21 atoms): 364 to 458 s each on 8 vCPUs (AMD EPYC, Intel Xeon).", "relaxation of the lowest candidates by B3LYP-D4 in C-PCM water, in PySCF, 3 runs (21 atoms): 219 to 344 s each on 8 vCPUs (AMD EPYC, Intel Xeon).", "vibrations by B3LYP-D4 in C-PCM water, in PySCF, 5 runs (21 atoms): 360 to 452 s each on 16 vCPUs (AMD EPYC, Intel Xeon).", "search by a learned potential (OrbMol-v2) plus a model of solvation, 4 runs (3 to 10 atoms): 10 to 257 s each on 4 vCPUs (AMD EPYC).", "relaxation of the lowest candidates by B3LYP-D4 in C-PCM water, in PySCF, 5 runs (3 to 12 atoms): 17 to 144 s each on 4 vCPUs (AMD EPYC).", "vibrations by B3LYP-D4 in C-PCM water, in PySCF, 5 runs (3 to 12 atoms): 7 to 170 s each on 4 vCPUs (AMD EPYC).", "def2-TZVPD single points in PySCF, in four functionals in SMD water, and in ωB97M-V also in C-PCM and a vacuum, 10 runs (3 to 21 atoms): 18 to 705 s each on 4 vCPUs (AMD EPYC, Intel Xeon)."]}